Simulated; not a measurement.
{"material": "amorphous Ti₀.₈Y₀.₂O₁.₉ on monolayer WSe₂", "family": "amorphous insulators on monolayer channels", "design": {"channel": "WSe2", "host": "Ti", "guest": "Y", "share": 0.2, "nitrogen": 0}, "what": "one periodic stack of amorphous Ti₀.₈Y₀.₂O₁.₉ and monolayer WSe₂, with two interfaces", "formula": "Ti32W12Y8H8O80Se24", "method": "A stack is periodic, with one perfect trigonal prismatic sheet of 12 formula units between the two faces of a film of the insulator. The film was melted and quenched alone by the learned potential PET-MAD, with every mass set to 25 u, and four hydrogens on each face, which extra anions balance (two H₂O in an oxide). Restraints kept it within 21 Å, the anions apart, and each hydrogen on an anion near its face. That potential, with D3's dispersion, laid the sheet on the film and set the stack's height. Then r²SCAN+rVV10 relaxed its atoms for up to about eight steps at Γ, and r²SCAN at one other k-point lined up the sheet and the film's middle by the potentials at their atoms. The insulator's edges are medians over 6 cells of the glass alone, which PET-MAD quenched and r²SCAN relaxed. They are from PBE0 with 1/ε∞ of exact exchange, in one snapshot of PET-MAD's zero-point and 300 K vibrations. The sheet is cut from the 2H crystal, as r²SCAN+rVV10 relaxes that. Its edges are the free sheet's in HSE06, each moved as spin–orbit coupling moves r²SCAN's. The code is our DFT code, but for the crystal, the spin–orbit shifts and the glass's ε∞, which are VASP's.", "check_against_measurements": {"summary": "This method failed its check, against 20 barriers for holes by photoemission on MoS₂ and WS₂ of one or more layers. A change of insulator was 1.31 eV off (root mean square), where 0.5 was allowed and predicting no change gives 1.28. The values were 1.0 eV off, and the worst, one each of TiO₂ and ZnO, 2.5 eV. Three changes of channel on silica were 0.95 eV off, against 0.57. Six conduction edges by internal photoemission were from 0.4 eV too low to 1.4 eV too high. These figures are from before hydrogen was tethered to the anions in the melt. The channel's gap, which the barrier for electrons subtracts, is unchecked, as are the density, the permittivity and the bonds.", "properties": {}}, "caveats": ["The barriers rest on the dipoles of the film's faces, which the potential and the assumed amount of hydrogen set, and the standard errors leave that out. The potential feels no long-range field, and nothing keeps a film unpolarised. So a stack's barriers are for the film's middle, between faces whose own can differ by 2 eV. An insulator that is grown on a sheet may meet it quite differently, and its screening of the sheet's gap isn't included.", "A stack has a gap if r²SCAN gives it over 0.3 eV at its one k-point. The others are averaged in, and the mean is unsound if they are the majority.", "By our own rule, a cell is partly crystallised if its cations' strongest Bragg peak is over half a perfect crystal's. Glassy ones have 0.15 to 0.4 of it, and some lie between.", "The hybrid's gaps of these glasses can miss those of real films by about 2 eV either way. Silica's is 9.9 eV against a measured 8.9 (Afanas'ev and Stesmans, 2000).", "The quick quench leaves defects in some films, such as molecules of water, or silicon with under four anions."], "this_stack": {"electron_barrier_ev": 0.861, "hole_barrier_ev": 2.298, "r2scan_gap_at_one_k_point_ev": 2.213}, "mean_of_all_stacks": {"electron_barrier_ev": 0.251, "hole_barrier_ev": 2.912, "percent_with_a_gap": 100.0}, "partly_crystallised": false, "strongest_bragg_peak_of_the_cations": 0.259, "closest_pair_across_without_hydrogen": {"atoms": "Se–O", "angstrom": 2.93}, "hydrogens_on_no_anion": 0, "oxygens_with_two_or_more_hydrogens": 1, "quench_ps": 14.1, "structure_from_learned_potential": {"lattice_angstrom": [[11.424, 0.0, 0.0], [-5.712, 9.894, 0.0], [0.0, 0.0, 22.519]], "sites_fractional": [["W", 0.1488, 0.6557, 0.069], ["Se", 0.8168, 0.3221, 0.9949], ["Se", 0.8185, 0.3243, 0.1427], ["W", 0.3163, 0.9894, 0.0712], ["Se", 0.9829, 0.6567, 0.995], ["Se", 0.9813, 0.6555, 0.1418], ["W", 0.1503, 0.1557, 0.07], ["Se", 0.8147, 0.8229, 0.9978], ["Se", 0.8162, 0.8234, 0.1433], ["W", 0.3177, 0.4887, 0.0696], ["Se", 0.9848, 0.1558, 0.9952], ["Se", 0.9833, 0.1564, 0.1431], ["W", 0.4849, 0.8227, 0.0699], ["Se", 0.1513, 0.4895, 0.9952], ["Se", 0.1498, 0.4894, 0.1427], ["W", 0.4835, 0.3234, 0.0705], ["Se", 0.1517, 0.9893, 0.997], ["Se", 0.1492, 0.9891, 0.1446], ["W", 0.6481, 0.6541, 0.0701], ["Se", 0.317, 0.3215, 0.996], ["Se", 0.3161, 0.3225, 0.144], ["W", 0.817, 0.9916, 0.0695], ["Se", 0.4833, 0.6556, 0.9958], ["Se", 0.4827, 0.6549, 0.1435], ["W", 0.6515, 0.1565, 0.0699], ["Se", 0.318, 0.8239, 0.9964], ["Se", 0.3161, 0.8208, 0.1433], ["W", 0.8153, 0.4891, 0.0685], ["Se", 0.4836, 0.1559, 0.9982], ["Se", 0.4841, 0.1564, 0.1443], ["W", 0.9839, 0.8235, 0.0697], ["Se", 0.648, 0.4884, 0.9953], ["Se", 0.6508, 0.4894, 0.1441], ["W", 0.9835, 0.3219, 0.0687], ["Se", 0.6501, 0.99, 0.9956], ["Se", 0.651, 0.9903, 0.1433], ["O", 0.3265, 0.5943, 0.5449], ["Ti", 0.8599, 0.1879, 0.8009], ["Ti", 0.4945, 0.0813, 0.469], ["O", 0.7536, 0.9067, 0.6499], ["O", 0.968, 0.4218, 0.6906], ["O", 0.8577, 0.2249, 0.4366], ["O", 0.405, 0.1829, 0.755], ["O", 0.3798, 0.6051, 0.7352], ["O", 0.9833, 0.9126, 0.5982], ["O", 0.5798, 0.1566, 0.6857], ["Ti", 0.3497, 0.105, 0.3271], ["O", 0.2686, 0.9033, 0.7569], ["Ti", 0.8287, 0.0877, 0.3877], ["O", 0.355, 0.0397, 0.5197], ["O", 0.2166, 0.374, 0.38], ["Ti", 0.0057, 0.9918, 0.8192], ["Ti", 0.8776, 0.7032, 0.6297], ["O", 0.834, 0.5385, 0.4605], ["O", 0.8424, 0.5345, 0.6437], ["Ti", 0.1892, 0.1979, 0.6871], ["Ti", 0.8665, 0.6954, 0.4962], ["Ti", 0.7913, 0.696, 0.7717], ["O", 0.4983, 0.0853, 0.3859], ["O", 0.24, 0.0574, 0.6604], ["Ti", 0.1881, 0.5807, 0.3995], ["O", 0.9742, 0.8448, 0.7677], ["O", 0.3207, 0.3733, 0.5218], ["Ti", 0.8909, 0.4098, 0.4454], ["O", 0.4179, 0.1243, 0.8605], ["Ti", 0.1352, 0.2329, 0.3283], ["Ti", 0.6994, 0.8377, 0.5738], ["Ti", 0.4846, 0.7306, 0.7929], ["O", 0.7999, 0.7644, 0.4396], ["O", 0.0009, 0.4727, 0.3767], ["O", 0.5293, 0.2294, 0.2969], ["O", 0.237, 0.026, 0.3941], ["Y", 0.0232, 0.4477, 0.2815], ["Y", 0.0415, 0.5659, 0.6107], ["O", 0.5712, 0.9164, 0.7302], ["Ti", 0.111, 0.8523, 0.3975], ["O", 0.7188, 0.0833, 0.3234], ["O", 0.4533, 0.2557, 0.5906], ["Y", 0.521, 0.5457, 0.6942], ["Ti", 0.6142, 0.8691, 0.3137], ["O", 0.7944, 0.5491, 0.786], ["Ti", 0.8232, 0.1897, 0.5313], ["O", 0.8757, 0.3694, 0.5281], ["Ti", 0.3648, 0.2217, 0.524], ["Ti", 0.402, 0.7804, 0.5531], ["O", 0.4689, 0.8498, 0.3606], ["O", 0.6447, 0.1174, 0.5089], ["O", 0.716, 0.5548, 0.3582], ["O", 0.141, 0.0548, 0.8693], ["O", 0.3981, 0.4743, 0.277], ["O", 0.7722, 0.7166, 0.5631], ["O", 0.7144, 0.3313, 0.4021], ["O", 0.9778, 0.6859, 0.5588], ["Ti", 0.1471, 0.9153, 0.7181], ["Ti", 0.6492, 0.2103, 0.3381], ["O", 0.1944, 0.7434, 0.3892], ["O", 0.6237, 0.686, 0.7871], ["Ti", 0.6764, 0.0052, 0.6688], ["Ti", 0.78, 0.7307, 0.362], ["O", 0.5033, 0.8913, 0.8388], ["Y", 0.22, 0.4468, 0.7984], ["O", 0.1198, 0.3028, 0.7212], ["Y", 0.4963, 0.0486, 0.7789], ["O", 0.3496, 0.3345, 0.6753], ["O", 0.8857, 0.0467, 0.8312], ["Ti", 0.5153, 0.7936, 0.4301], ["Ti", 0.0101, 0.0652, 0.5615], ["Y", 0.7675, 0.3849, 0.7247], ["O", 0.0626, 0.7726, 0.6646], ["O", 0.0211, 0.2274, 0.5192], ["O", 0.0585, 0.1649, 0.6306], ["O", 0.2971, 0.9637, 0.2823], ["O", 0.2532, 0.7676, 0.585], ["O", 0.5344, 0.6077, 0.6045], ["O", 0.8204, 0.9889, 0.5341], ["O", 0.1026, 0.4108, 0.6013], ["O", 0.498, 0.2571, 0.4664], ["O", 0.1721, 0.1004, 0.5314], ["O", 0.241, 0.5764, 0.3217], ["Y", 0.1641, 0.9033, 0.5678], ["Y", 0.3124, 0.7859, 0.2886], ["O", 0.8672, 0.7949, 0.8659], ["O", 0.3684, 0.6145, 0.4249], ["O", 0.3137, 0.3311, 0.8262], ["O", 0.5932, 0.3968, 0.6948], ["O", 0.2536, 0.1836, 0.2992], ["O", 0.5955, 0.5199, 0.4887], ["Ti", 0.4759, 0.5573, 0.5317], ["O", 0.7159, 0.2144, 0.8002], ["O", 0.0612, 0.2842, 0.2726], ["O", 0.7988, 0.3567, 0.2868], ["O", 0.5563, 0.889, 0.5994], ["O", 0.577, 0.6999, 0.3561], ["Ti", 0.9831, 0.2796, 0.6663], ["O", 0.7588, 0.6876, 0.6918], ["O", 0.6989, 0.9288, 0.4143], ["O", 0.5144, 0.8288, 0.2516], ["Ti", 0.3976, 0.5103, 0.3565], ["O", 0.8195, 0.1755, 0.6125], ["O", 0.969, 0.7978, 0.3475], ["O", 0.0016, 0.3411, 0.821], ["O", 0.0919, 0.6633, 0.2598], ["Ti", 0.4676, 0.2292, 0.6733], ["O", 0.5663, 0.7484, 0.5082], ["O", 0.4681, 0.4142, 0.3858], ["O", 0.7856, 0.8645, 0.2991], ["O", 0.369, 0.6286, 0.8473], ["O", 0.1425, 0.0881, 0.7593], ["O", 0.9816, 0.0927, 0.3647], ["O", 0.8425, 0.146, 0.7189], ["O", 0.1048, 0.491, 0.4754], ["O", 0.0466, 0.8331, 0.4727], ["Ti", 0.1641, 0.4026, 0.5275], ["Ti", 0.62, 0.4361, 0.4249], ["Ti", 0.2999, 0.1731, 0.8194], ["O", 0.4327, 0.8694, 0.4782], ["H", 0.8758, 0.9421, 0.2972], ["H", 0.7749, 0.4267, 0.2919], ["H", 0.0424, 0.7074, 0.2721], ["H", 0.4241, 0.407, 0.27], ["H", 0.4107, 0.1033, 0.9022], ["H", 0.8163, 0.7994, 0.9003], ["H", 0.9173, 0.7532, 0.8812], ["H", 0.4517, 0.8553, 0.8747]]}, "structure_after_r2scan": {"lattice_angstrom": [[11.424, 0.0, 0.0], [-5.712, 9.894, 0.0], [0.0, 0.0, 22.519]], "sites_fractional": [["W", 0.0634, 0.6465, 0.0708], ["Se", 0.7286, 0.3139, 0.995], ["Se", 0.7284, 0.3127, 0.1442], ["W", 0.2283, 0.9802, 0.071], ["Se", 0.8967, 0.6472, 0.9972], ["Se", 0.8955, 0.6457, 0.1449], ["W", 0.0623, 0.1469, 0.0704], ["Se", 0.7284, 0.8127, 0.9967], ["Se", 0.7279, 0.8139, 0.1447], ["W", 0.2296, 0.4796, 0.0697], ["Se", 0.8961, 0.1464, 0.9954], ["Se", 0.8952, 0.1469, 0.1444], ["W", 0.3967, 0.8137, 0.0703], ["Se", 0.0627, 0.4803, 0.9958], ["Se", 0.0616, 0.4768, 0.1435], ["W", 0.3952, 0.3142, 0.0704], ["Se", 0.0614, 0.9793, 0.9971], ["Se", 0.062, 0.9809, 0.1455], ["W", 0.5611, 0.6459, 0.0707], ["Se", 0.2287, 0.3128, 0.9955], ["Se", 0.2287, 0.3136, 0.1447], ["W", 0.7289, 0.9809, 0.0699], ["Se", 0.3961, 0.6471, 0.996], ["Se", 0.3945, 0.6459, 0.1448], ["W", 0.5625, 0.1479, 0.0695], ["Se", 0.2293, 0.814, 0.9965], ["Se", 0.2306, 0.8142, 0.1446], ["W", 0.7282, 0.4792, 0.0702], ["Se", 0.3936, 0.1467, 0.9969], ["Se", 0.3963, 0.1477, 0.1446], ["W", 0.8956, 0.8137, 0.0713], ["Se", 0.5618, 0.4802, 0.996], ["Se", 0.5621, 0.4798, 0.145], ["W", 0.8944, 0.3123, 0.0693], ["Se", 0.5623, 0.9806, 0.9955], ["Se", 0.5631, 0.9828, 0.1436], ["O", 0.3788, 0.6185, 0.5546], ["Ti", 0.8796, 0.18, 0.7975], ["Ti", 0.5213, 0.0922, 0.4673], ["O", 0.7874, 0.9249, 0.6431], ["O", 0.0147, 0.4401, 0.6858], ["O", 0.8765, 0.2287, 0.4264], ["O", 0.4232, 0.1624, 0.7499], ["O", 0.4025, 0.5941, 0.7382], ["O", 0.9846, 0.9223, 0.5765], ["O", 0.6115, 0.1501, 0.683], ["Ti", 0.375, 0.1252, 0.3274], ["O", 0.2889, 0.8874, 0.7474], ["Ti", 0.883, 0.0998, 0.3808], ["O", 0.3805, 0.0488, 0.5156], ["O", 0.248, 0.3633, 0.3953], ["Ti", 0.0284, 0.9795, 0.8167], ["Ti", 0.887, 0.6739, 0.6236], ["O", 0.8526, 0.5498, 0.4554], ["O", 0.8603, 0.5112, 0.6322], ["Ti", 0.2099, 0.1872, 0.6822], ["Ti", 0.9032, 0.7112, 0.4904], ["Ti", 0.8193, 0.6794, 0.7695], ["O", 0.5131, 0.1015, 0.384], ["O", 0.2446, 0.0418, 0.6541], ["Ti", 0.226, 0.6193, 0.4188], ["O", 0.9998, 0.8294, 0.7696], ["O", 0.3643, 0.3921, 0.5252], ["Ti", 0.8931, 0.4093, 0.4381], ["O", 0.4358, 0.1032, 0.8565], ["Ti", 0.1681, 0.1974, 0.3654], ["Ti", 0.7711, 0.8639, 0.569], ["Ti", 0.5066, 0.705, 0.7982], ["O", 0.8259, 0.7851, 0.441], ["O", 0.0453, 0.4913, 0.3911], ["O", 0.5459, 0.2086, 0.2845], ["O", 0.2531, 0.0842, 0.396], ["Y", 0.0809, 0.4245, 0.3042], ["Y", 0.0789, 0.571, 0.597], ["O", 0.6115, 0.9253, 0.7288], ["Ti", 0.1479, 0.8912, 0.3901], ["O", 0.7225, 0.0806, 0.3185], ["O", 0.4882, 0.2556, 0.5911], ["Y", 0.5452, 0.533, 0.6964], ["Ti", 0.6266, 0.8823, 0.3156], ["O", 0.8302, 0.5364, 0.7803], ["Ti", 0.8541, 0.2038, 0.5259], ["O", 0.9115, 0.388, 0.518], ["Ti", 0.4016, 0.2378, 0.5239], ["Ti", 0.436, 0.8022, 0.5564], ["O", 0.488, 0.8552, 0.3662], ["O", 0.6763, 0.1415, 0.5061], ["O", 0.7512, 0.5839, 0.3556], ["O", 0.166, 0.0434, 0.8661], ["O", 0.3502, 0.4643, 0.2822], ["O", 0.7899, 0.7014, 0.5576], ["O", 0.7297, 0.3417, 0.3934], ["O", 0.006, 0.6942, 0.5531], ["Ti", 0.1637, 0.9032, 0.7139], ["Ti", 0.6703, 0.2078, 0.3317], ["O", 0.2211, 0.7691, 0.3959], ["O", 0.648, 0.6648, 0.7872], ["Ti", 0.6967, 0.0177, 0.6654], ["Ti", 0.805, 0.756, 0.3637], ["O", 0.5081, 0.8648, 0.8347], ["Y", 0.2378, 0.4312, 0.7976], ["O", 0.1428, 0.291, 0.7199], ["Y", 0.5177, 0.0334, 0.7763], ["O", 0.3759, 0.3214, 0.6762], ["O", 0.9082, 0.0362, 0.8228], ["Ti", 0.5601, 0.8103, 0.4349], ["Ti", 0.047, 0.0944, 0.5475], ["Y", 0.8027, 0.3687, 0.7186], ["O", 0.067, 0.7679, 0.6586], ["O", 0.0622, 0.26, 0.5134], ["O", 0.0887, 0.1704, 0.6235], ["O", 0.2777, 0.9508, 0.3085], ["O", 0.2777, 0.782, 0.5822], ["O", 0.5679, 0.5923, 0.608], ["O", 0.8515, 0.0224, 0.526], ["O", 0.151, 0.4228, 0.6025], ["O", 0.5283, 0.2736, 0.4657], ["O", 0.2098, 0.12, 0.5264], ["O", 0.2765, 0.5912, 0.3416], ["Y", 0.183, 0.9132, 0.563], ["Y", 0.3222, 0.7867, 0.2994], ["O", 0.875, 0.7902, 0.8677], ["O", 0.4054, 0.6229, 0.4331], ["O", 0.3371, 0.3169, 0.8207], ["O", 0.6249, 0.389, 0.6978], ["O", 0.2766, 0.1998, 0.2997], ["O", 0.6104, 0.5375, 0.4745], ["Ti", 0.5206, 0.5807, 0.5341], ["O", 0.7329, 0.2001, 0.8012], ["O", 0.0249, 0.2097, 0.3221], ["O", 0.8522, 0.3494, 0.2913], ["O", 0.5779, 0.9199, 0.6027], ["O", 0.6007, 0.7091, 0.3553], ["Ti", 0.0211, 0.2926, 0.6621], ["O", 0.7848, 0.6772, 0.6901], ["O", 0.725, 0.9434, 0.4103], ["O", 0.5178, 0.8334, 0.2552], ["Ti", 0.4156, 0.5216, 0.361], ["O", 0.8629, 0.2036, 0.6069], ["O", 0.9978, 0.8278, 0.3479], ["O", 0.0205, 0.3333, 0.819], ["O", 0.1147, 0.6251, 0.2676], ["Ti", 0.5, 0.2275, 0.6722], ["O", 0.6127, 0.7755, 0.5146], ["O", 0.4956, 0.4182, 0.3688], ["O", 0.8215, 0.9114, 0.3096], ["O", 0.397, 0.5991, 0.852], ["O", 0.1615, 0.0737, 0.7556], ["O", 0.0163, 0.0802, 0.413], ["O", 0.8683, 0.1724, 0.7143], ["O", 0.1687, 0.5479, 0.4948], ["O", 0.081, 0.8518, 0.4662], ["Ti", 0.2153, 0.4261, 0.529], ["Ti", 0.6407, 0.4509, 0.4161], ["Ti", 0.3212, 0.1582, 0.8148], ["O", 0.4686, 0.8833, 0.4795], ["H", 0.8878, 0.9542, 0.2788], ["H", 0.8421, 0.4283, 0.2889], ["H", 0.0462, 0.6502, 0.2637], ["H", 0.3544, 0.3822, 0.2757], ["H", 0.4134, 0.0739, 0.8972], ["H", 0.8054, 0.7983, 0.8893], ["H", 0.9078, 0.7473, 0.8954], ["H", 0.4594, 0.8368, 0.8718]]}, "definitions": "The barrier for holes is the channel's valence edge less the insulator's, and that for electrons is the insulator's conduction edge less the channel's. By our own rule, the glass's valence edge passes over one filled level for every 20 anions, which in oxides usually puts it 0.2 to 0.7 eV under the highest, and with nitrogen can put it further. Its conduction edge passes over up to as many empty levels that are spread over fewer than ten atoms.", "run_times": ["r²SCAN and HSE06 on the channel in our DFT code, 2 runs (3 to 12 atoms): 24 to 45 s each on 16 vCPUs (AMD EPYC, Intel Xeon).", "melt, quench and vibrations of the glass with PET-MAD, 6 runs (116 atoms): 1,840 to 1,941 s each on 4 vCPUs (AMD EPYC).", "r²SCAN relaxation of the glass in our DFT code, 6 runs (116 atoms): 172 to 366 s each on 16 vCPUs (AMD EPYC).", "levels of the glass in our DFT code, once with HSE06 and twice with dielectric-dependent PBE0, 6 runs (116 atoms): 298 to 775 s each on 16 vCPUs (AMD EPYC, Intel Xeon).", "melt and quench of the film with PET-MAD, 16 runs (128 atoms): 1,199 to 2,497 s each on 4 vCPUs (AMD EPYC, Intel Xeon).", "relaxation of the sheet on the film with PET-MAD and D3, 16 runs (164 atoms): 363 to 885 s each on 4 vCPUs (AMD EPYC, Intel Xeon).", "r²SCAN+rVV10 relaxation of the stack in our DFT code, 16 runs (164 atoms): 93 to 292 s each on 16 vCPUs (AMD EPYC, Intel Xeon)."]}